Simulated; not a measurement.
{"formula": "Sc2NBr2", "space_group": "P-3m1", "property": "relaxed structure and formation energy", "method": {"name": "r²SCAN+rVV10", "program": "dft", "known_error": "On layered crystals in our tests, it missed measured formation enthalpies by 0.08 eV per atom and volumes by 1.9% on average. Its competing phases and elements may have used any of our builds. Put on one zero, their energies agreed within 0.13 meV per atom in nine of ten, but about one magnetic run in fifty ended in another state."}, "notes": ["The hull is built from a list of measured and predicted phases of these elements, in the same method. Most of those were relaxed by a learned potential and then loosely by DFT, which in a few left the potential's cell as it was.", "In our tests the cohesive energies of 22 transition metals missed by 0.4 eV per atom on average, and a compound carries its elements' errors in proportion.", "The states at the Fermi level are averaged over about 0.1 eV.", "The formation energy is relative to hcp Sc (ferromagnetic in r²SCAN+rVV10, unlike the real metal; the moments lower that metal by about 40 meV per Sc atom), N₂ molecules and solid Br₂.", "Our list of phases has no other structure of this formula, so none was compared."], "structure": {"cell": {"a": 3.428, "c": 9.273}, "sites": [["Sc", "2d", "1/3", "2/3", 0.1254], ["N", "1a", 0, 0, 0], ["Br", "2d", "1/3", "2/3", 0.677]], "relaxed_in": "r²SCAN+rVV10", "before_relaxation": {"source": "a calculated one, made by putting other elements into a structure from the Materials Project or the Crystallography Open Database and relaxing it with the learned potential PET-OMat", "space_group": "P-3m1", "cell": {"a": 3.455, "c": 9.989}, "sites": [["Sc", "2d", "1/3", "2/3", 0.117], ["N", "1a", 0, 0, 0], ["Br", "2d", "1/3", "2/3", 0.6979]]}}, "values": {"formation_energy_eV_per_atom": -1.967, "energy_above_hull_meV_per_atom": 6, "cohesive_energy_eV_per_atom": 5.2, "band_gap_eV": 0.0, "states_at_fermi_level_per_eV_per_atom": 0.33, "unenhanced_sommerfeld_coefficient_mJ_per_K2_per_mol_of_atoms": 0.77, "density_g_per_cm3": 4.64, "volume_Å3_per_atom": 18.87, "magnetic_order": "none", "dimensions_of_bonding": 2, "is_polar": false, "nearest_neighbours_Å": {"Sc–N": 2.3, "Sc–Br": 2.7}, "neighbours": {"Sc": "3 N at 2.30 Å, 3 Br at 2.70 Å and 3 Sc at 3.05 Å [ScN₃Br₃ octahedron, angles 79 to 97°]", "N": "6 Sc at 2.30 Å", "Br": "3 Sc at 2.70 Å"}, "lowest_mixture_of_other_formulas": [{"formula": "Sc7NBr12", "space_group": "R-3", "share_of_atoms": 0.667, "formation_energy_eV_per_atom": -1.832, "structure_is_by_analogy": true}, {"formula": "ScN", "space_group": "Fm-3m", "share_of_atoms": 0.333, "formation_energy_eV_per_atom": -2.257, "structure_is_from": "the Materials Project"}], "energy_above_that_mixture_meV_per_atom": 6}, "notes_on_the_results": {"notes": ["DFT reaches this structure both by itself and after a learned potential has taken the relaxation's first steps. No distortion of lower symmetry was looked for, except any that an order of spins or orbitals brings, so the crystal may be unstable against one.", "Through its 3 N and 3 Br, Sc shares edges with 9 Sc, and corners with 3 Sc (Sc–N–Sc 180°).", "The strongest bonds, judged by their lengths, form layers, and the shortest contact between those is Br–Br at 3.83 Å.", "The relaxed crystal is itself among the listed phases, one built by analogy with a form of Sc₂NCl₂.", "No lower state came from starting with parallel spins."]}, "run_times": {"relaxation_and_ground_state": ["The learned potential PET-MAD, first guess at the structure, which DFT may not use (5 atoms): 11 s on 4 vCPUs (Intel Xeon).", "r²SCAN+rVV10 single point, 5 runs (5 atoms): from 5 s (400 k-points, light settings) to 12 s (400 k-points, spin-polarised, light settings) on 4 vCPUs (Intel Xeon), summing to 43 s.", "r²SCAN+rVV10 relaxation, 3 runs (5 atoms): from 8 s (192 k-points, 4 steps) to 17 s (484 k-points, 7 steps) on 4 vCPUs (Intel Xeon), summing to 37 s.", "r²SCAN+rVV10 relaxation (5 atoms, 1,125 k-points, 6 steps): 13 s on 16 vCPUs (Intel Xeon).", "r²SCAN+rVV10 single point with band energies (5 atoms, 576 k-points, bands at 267 k-points): 4 s on 16 vCPUs (Intel Xeon).", "Together these used 11 vCPU-minutes."]}}